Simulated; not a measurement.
{"formula": "Rb2P2S6", "space_group": "Immm", "property": "relaxed structure and formation energy", "method": {"name": "r²SCAN+rVV10", "program": "dft", "known_error": "On compounds with a large volume per atom in our tests, it missed measured formation enthalpies by 0.06 eV per atom and volumes by 1.7% on average. Its competing phases and elements may have used any of our builds. Put on one zero, their energies agreed within 0.13 meV per atom in nine of ten, but about one magnetic run in fifty ended in another state."}, "notes": ["A learned potential took the relaxation's first steps, and DFT finished it. No distortion of lower symmetry was looked for, except any that an order of spins or orbitals brings, so the crystal may be unstable against one.", "The hull is built from a list of measured and predicted phases of these elements, in the same method. Most of those were relaxed by a learned potential and then loosely by DFT, which in a few left the potential's cell as it was.", "A label such as S1 counts that element's sites, in the structure's order.", "The formation energy is relative to bcc Rb, black P (measured enthalpies usually start from red P or else from white P, which lies higher) and orthorhombic S₈.", "The gap in r²SCAN+rVV10 is typically 20 to 30% too narrow, by our tests."], "values": {"formation_energy_eV_per_atom": -0.821, "energy_above_hull_meV_per_atom": 0, "cohesive_energy_eV_per_atom": 3.54, "band_gap_eV": 1.98, "gap_is_direct": false, "least_direct_gap_eV": 2.0, "density_g_per_cm3": 2.65, "volume_Å3_per_atom": 26.65, "magnetic_order": "none", "dimensions_of_bonding": 3, "is_polar": false, "nearest_neighbours_Å": {"P–S": 1.97, "Rb–S": 3.49}, "neighbours": {"Rb": "10 S (6 at 3.49 and 4 at 3.64 Å)", "P": "4 S (2 at 1.97 and 2 at 2.15 Å)", "S1": "2 P at 2.15 Å (87° apart) and 2 Rb at 3.49 Å", "S2": "1 P at 1.97 Å and 4 Rb (2 at 3.49 and 2 at 3.64 Å)"}, "shortest_distances_of_other_pairs_Å": {"Rb–P": 3.83, "Rb–Rb": 3.95}, "lowest_mixture_of_other_formulas": [{"formula": "Rb4P2S9", "space_group": "C2/c", "share_of_atoms": 0.625, "formation_energy_eV_per_atom": -0.937, "structure_is_by_analogy": true}, {"formula": "P4S7", "space_group": "P2_1/c", "share_of_atoms": 0.275, "formation_energy_eV_per_atom": -0.223, "structure_is_from": "the Materials Project"}, {"formula": "Rb4P2S6", "space_group": "P2_1/c", "share_of_atoms": 0.1, "formation_energy_eV_per_atom": -1.127, "structure_is_from": "the Materials Project"}], "energy_above_that_mixture_meV_per_atom": -62}, "structure": {"cell": {"a": 6.932, "b": 8.335, "c": 9.225}, "sites": [["Rb", "4g", 0, 0.2632, 0], ["P", "4i", 0, 0, 0.34], ["S", "4h", 0, 0.1876, 0.5], ["S", "8m", 0.2445, 0, 0.2304]], "relaxed_in": "r²SCAN+rVV10", "before_relaxation": {"source": "a calculated one from the Materials Project", "space_group": "Immm", "cell": {"a": 7.024, "b": 8.627, "c": 9.322}, "sites": [["Rb", "4g", 0, 0.2598, 0], ["P", "4i", 0, 0, 0.3414], ["S", "4h", 0, 0.1804, 0.5], ["S", "8m", 0.2406, 0, 0.2333]]}}, "notes_on_the_results": {"notes": ["Through its 4 S, P shares an edge with 1 P. That count leaves out Rb.", "Another structure of this formula, one built by analogy with a form of NaPS₃, in space group Pmmn, is level with the crystal, and has nearly the same volume.", "The relaxed crystal is itself among the listed phases, one from the Materials Project, and the Materials Project or the COD lists a sample in its space group.", "No moments survive from a start with parallel spins.", "The band gap is indirect, from a point near k = (0, 0, 0.32) to the zone-boundary point k = (0, 0.5, 0.5). The least direct gap lies at the zone-boundary point k = (0, 0.5, 0.5). Here k is in the reciprocal axes of the conventional cell."]}, "run_times": {"relaxation_and_ground_state": ["r²SCAN+rVV10 single point, 2 runs (10 atoms): 8 s (32 k-points, spin-polarised) and 9 s (144 k-points) on 4 vCPUs (AMD EPYC).", "r²SCAN+rVV10 relaxation (10 atoms, 32 k-points, 7 steps): 12 s on 4 vCPUs (AMD EPYC).", "r²SCAN+rVV10 single point with band energies (10 atoms, 45 k-points, bands at 53 k-points): 6 s on 16 vCPUs (AMD EPYC).", "r²SCAN+rVV10 single point with band energies (10 atoms, 45 k-points, bands at 16 k-points): 7 s on 4 vCPUs (AMD EPYC).", "Together these used 4.0 vCPU-minutes."]}}